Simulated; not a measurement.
{"formula": "Tl3CeSb3Se8", "space_group": "R-3m", "property": "orbital make-up of the electronic states", "method": {"name": "r²SCAN+rVV10, with Löwdin's projections of the states", "program": "our DFT code", "known_error": "In our tests on 61 crystals, our DFT code and VASP agreed within 0.05 eV on a centre and 1 point on a share nine times in ten, but another choice of orbitals often changes a share by 10 to 60% of itself, and typically moves a centre by 0.1 eV, or by 0.3 for an early metal's d and 0.7 for a metal's p."}, "notes": ["Our DFT code projects the states on free atoms' orbitals, made orthogonal by Löwdin's method, and our own script averages over energy, so counts and shares are approximate.", "A shell's centre is the mean energy of the middle 80% of its filled states, over all its element's atoms, and its marks are the means around their 10% and 90% points. Its count includes its share of the bonds, so a formally empty shell has one too.", "Energies are from the valence-band top, and states are counted down to −12 eV, or −17 for Tl 6s, Tl 6p, Ce 5d, Sb 5s, Sb 5p and Se 4p. A shell may have gaps between its marks, so its centre is a mean and needn't be a level. Weight in a distant band can pull a mark far out, and the centre too.", "The shares of the highest filled and the lowest empty state are means over any states that are degenerate with them. Those within 0.3 eV can differ, since a flatter band nearby can outweigh that state.", "The rest of the states lies in shells that aren't named, such as most elements' outer s, or in no orbital, as between the atoms. Most metals' empty p shells aren't projected on, so their neighbours' counts and shares take in part of that weight.", "The d shell of Ce is wide enough to take in part of the neighbours' states, so its weight in the filled states can be too high.", "The remaining notes are on the crystal's structure and ground state.", "r²SCAN leaves the 4f electron of trivalent Ce at the Fermi level, which can make an insulator a metal. A partly filled 4f shell has several states in r²SCAN, and a calculation can end in one that is up to 0.1 eV per atom above the lowest."], "caution": "The crystal's structure or ground state is in some doubt; see the notes after the results.", "structure": {"cell": {"a": 8.3, "c": 22.568}, "sites": [["Tl", "9d", 0.5, 0, 0.5], ["Ce", "3a", 0, 0, 0], ["Sb", "9e", 0.5, 0, 0], ["Se", "6c", 0, 0, 0.2619], ["Se", "18h", 0.1667, 0.8333, 0.0701]], "relaxed_in": "r²SCAN+rVV10", "starting_structure": "a calculated one from the Alexandria database"}, "values": {"filled_shells": {"Tl 6s": {"electrons_per_atom": 1.9, "centre_eV": -5.0, "lower_mark_eV": -6.3, "upper_mark_eV": -1.2}, "Tl 6p": {"electrons_per_atom": 1.0, "centre_eV": null, "lower_mark_eV": null, "upper_mark_eV": -1.3}, "Ce 5d": {"electrons_per_atom": 2.1, "centre_eV": null, "lower_mark_eV": null, "upper_mark_eV": -1.0}, "Ce 4f": {"electrons_per_atom": 1.0, "centre_eV": -1.41, "lower_mark_eV": -2.3, "upper_mark_eV": -0.7}, "Sb 5s": {"electrons_per_atom": 1.9, "centre_eV": -8.49, "lower_mark_eV": -12.6, "upper_mark_eV": -1.0}, "Sb 5p": {"electrons_per_atom": 2.4, "centre_eV": null, "lower_mark_eV": null, "upper_mark_eV": -2.6}, "Se 4p": {"electrons_per_atom": 4.5, "centre_eV": -2.69, "lower_mark_eV": -5.6, "upper_mark_eV": -1.1}}, "shares_within_0.3_eV_of_the_valence_band_top_percent": {"Se 4p": 51, "Tl 6s": 15, "Sb 5s": 13, "Ce 5d": 9, "Sb 5p": 4, "Tl 6p": 2, "Ce 4f": 2, "the rest": 3}, "shares_within_0.3_eV_of_the_conduction_band_bottom_percent": {"Ce 4f": 97, "Se 4p": 1, "Sb 5p": 1}, "shares_of_the_highest_filled_state_percent": {"Se 4p": 52, "Tl 6s": 19, "Sb 5s": 15, "Ce 5d": 12, "the rest": 3}, "shares_of_the_lowest_empty_state_percent": {"Ce 4f": 75, "Tl 6p": 11, "Sb 5p": 8, "Se 4p": 1, "the rest": 5}}, "ground_state": {"method": "r²SCAN+rVV10", "program": "our DFT code", "energy_above_hull_meV_per_atom": 37, "magnetic_order": "none"}, "notes_on_the_results": {"notes": ["Part of Tl 6p lies far down, among the s bands, which pull its lower mark down to −13.3 eV, and can pull its centre too, which comes out at −4.76 eV, so neither is given as a value.", "Part of Ce 5d lies far down, among the s bands, which pull its lower mark down to −12.7 eV, and can pull its centre too, which comes out at −3.84 eV, so neither is given as a value.", "Part of Sb 5p lies far down, among the s bands, which pull its lower mark down to −11.0 eV, and can pull its centre too, which comes out at −4.47 eV, so neither is given as a value.", "These states are calculated without spin–orbit coupling, which would split Ce 4f, Sb 5p, Se 4p and Tl 6p, and could mix or swap the make-up of the band edges.", "The remaining notes are on the crystal's structure and ground state.", "In r²SCAN+rVV10, a gap as narrow as this crystal's is often half the real one, or less.", "Spin–orbit coupling takes the ground state's density of states at the Fermi level from 0.00 to 0.21 per eV per atom."]}, "run_times": {"this_property": ["Our DFT code, r²SCAN+rVV10 single point with density of states (15 atoms, 5×5×5 k-mesh, 8×8×8 k-mesh for the density of states): 69 s on 16 vCPUs (Intel Xeon)."]}}